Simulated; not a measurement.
{"formula": "CuAlSe2", "space_group": "R3m", "property": "band gap", "method": {"name": "HSE06, without phonons or spin–orbit coupling, but for the values that name the coupling", "program": "dft", "known_error": "In our tests on 80 compounds of Cu or Ag, HSE06 missed the measured gap by 0.35 eV on average, and was usually too narrow."}, "notes": ["The change that spin–orbit coupling makes to the gap is from HSE06 made self-consistent with it.", "The remaining notes are on the crystal's structure and ground state.", "r²SCAN puts Cu's and Ag's filled d levels too high, so such a compound's gap is typically 0.6 to 1.1 eV too narrow, and can close."], "caution": "Some of these results are doubtful; see the notes after them.", "values": {"band_gap_eV": 0.22, "gap_type": "direct", "valence_top_at": "Γ", "conduction_bottom_at": "Γ", "least_direct_gap_eV": 0.22, "band_gap_with_spin_orbit_eV": 0.17, "least_direct_gap_with_spin_orbit_eV": 0.17}, "measured": ["Measured on CuAlSe2 (chalcopyrite, I-42d): band gap 2.7 eV (298 K).", "Measured on CuAlSe2 (I-42d): band gap 2.67 eV (direct).", "Measured on CuAlSe2 (chalcopyrite, I-42d): band gap 2.67 eV (298 K).", "Measured on CuAlSe2 (chalcopyrite, I-42d): band gap 2.7 eV (direct).", "Measured on CuAlSe2 (I-42d): band gap 2.6 eV.", "Measured on CuAlSe2 (chalcopyrite, I-42d): band gap 2.67 eV."], "structure": {"cell": {"a": 3.974, "c": 19.153}, "sites": [["Cu", "3a", 0, 0, 0], ["Al", "3a", 0, 0, 0.4798], ["Se", "3a", 0, 0, 0.3599], ["Se", "3a", 0, 0, 0.8664]], "relaxed_in": "r²SCAN", "starting_structure": "a calculated one from the Alexandria database"}, "ground_state": {"method": "r²SCAN", "program": "dft", "energy_above_hull_meV_per_atom": 99, "band_gap_eV": 0.0, "magnetic_order": "none"}, "notes_on_the_results": {"notes": ["In so narrow a gap the coupling may have inverted the bands, which this calculation doesn't check.", "The remaining notes are on the crystal's structure and ground state.", "The crystal lies 99 meV per atom above another structure of this formula, a measured one (COD 1542202) in space group I-42d."]}, "run_times": {"this_property": ["HSE06 single point with band energies, 3 runs (4 atoms, 196 k-points, bands at 3 k-points): 20 to 24 s each on 16 vCPUs (AMD EPYC), summing to 65 s.", "HSE06 single point (4 atoms, 196 k-points): 11 s on 16 vCPUs (AMD EPYC).", "r²SCAN+SOC single point with band energies (4 atoms, 338 k-points, with a search for the band edges over many further k-points): 11 s on 16 vCPUs (AMD EPYC).", "HSE06+SOC single point with band energies, 3 runs (4 atoms, 196 k-points): from 2.1 min (bands at 3 k-points) to 3.3 min (bands at 2 k-points) on 16 vCPUs (AMD EPYC), summing to 7.5 min.", "Together these used 2.4 vCPU-hours."]}}